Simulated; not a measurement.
{"film": "amorphous In–Zn oxide (In:Zn = 5:1)", "defect": "one H in an oxygen vacancy", "method": "Plane-wave PAW DFT in VASP 6.6.1, with the potentials In_d, Ga_d_GW, Zn, O and H, at 450 eV, in a periodic amorphous cell of about 72 metal atoms, made self-consistent at the one k-point (¼, ¼, ¼). Each run begins with a rough one in PBEsol, which in a charged cell gives a BRMIX warning, as it starts from neutral atoms. Every run is a single point at a structure that r²SCAN relaxed in our DFT code, in a cell that a learned potential had quenched. A defect's structure is a minimum from a search about one site. It needn't be the lowest there, nor its charge the stable one. The cell has one defect for about 100 O, and a uniform background cancels any charge. Its O are matched to the perfect film's by the least movement, which also names any vacant site, and a distance from the defect is from the nearest of that site and its H. r²SCAN and LAK are meta-GGAs, and HSE06 is a screened hybrid. A shift is a core electron's binding energy, as XPS sees it, less its element's mean in the perfect cell. An initial-state shift has no hole, and is that of the depth of r²SCAN's 1s level, for the metals too. A shift with the hole comes from the cost in total energy of taking an electron from one atom's O 1s, In 3d, Ga 2p or Zn 2p shell and out of the cell, while the valence electrons relax, without spin, and the atoms and the other core electrons are held. That cost less the 1s level's depth is set against its mean over eight O, or two atoms of that metal, drawn at random from the perfect cell, and the difference is added to the initial-state shift. A defect's cell is aligned with the perfect one on the levels of the half of the atoms that lie furthest from the defect. The atoms described are any hydroxyl's O, the nearest metal to any H on metal and, where electrons are trapped, the nearby metal or pair of metals whose spheres gain most s electrons in r²SCAN. Beside an H, those must also match the metals that hold the electrons in our DFT code. If that leaves no O or no metal, the most changed one is added, which is that within 4 Å whose 1s level the defect moves most, up or down. In, Ga and Zn count as bonded to O within 2.65, 2.35 and 2.5 Å, and to H within 2.45, 2.2 and 2.25, and H to O within 1.3.", "film's_making": "The film is modelled by 7 cubic, periodic and stoichiometric cells of 174 atoms, with no surface and no hydrogen of their own. A learned potential cooled each from a melt, at 30 K/ps from 1,900 to 700 K, at no pressure. Most compositions were cooled more slowly, but those like this one then tend to crystallise. 1 more of this film's cells was dropped for beginning to crystallise. r²SCAN relaxed the cells to zero pressure, though a cube keeps a shear stress of about 1 GPa, and aged them: it put a vacancy (neutral, and +2) or a proton at each O, or a hydride beside each metal atom, relaxed, undid that and relaxed again, and kept any form that was over 0.04 eV lower with no O–O or metal–metal bond. A wider search can still find lower ones. A sputtered or ALD film isn't made so, and its structure may differ.", "known_errors": "An initial-state shift can have the wrong sign beside a defect: in our first 450 or so defects, r²SCAN's hole added 0.4 to 1.0 eV at a hydroxyl, and took 0.3 to 1.0 eV from a metal with trapped electrons, 0.2 ± 0.1 from a hydride's metal and 0.1 ± 0.2 from an O beside a vacancy. Beside a charged defect that was alone, with no free carriers, the shifts would be roughly 0.2 eV higher for each positive charge and lower for each negative one, which can be 100% of them, and that isn't added. The few drawn atoms leave the zero of the shifts with a hole unsure by about 0.04 eV, or 8% of a shift of 0.5 eV. In five defects' cells, a cutoff of 600 eV or four k-points moved r²SCAN's shifts by at most 0.01 eV, or 2% of their mean size. Between gases, such shifts were within about 5% of those of PySCF with all electrons, though each metal had only two or three gases. No larger cell was tried, and no second code has repeated a film.", "lab_check": "Against hydroxyls' measured O 1s shifts in eight crystalline hydroxides and oxyhydroxides, r²SCAN's were 14% (0.16 eV) off on average, mostly too small, which passes our bar of 25%. LAK's and HSE06's were 12% off. In amorphous InGaZnO₄, ZnGa₂O₄ and ZnAl₂O₄, seven separations of O 1s from a metal's line, less the same in that metal's own oxide, were 92% (0.23 eV) off in r²SCAN, which misses that bar, though the sources themselves scatter by 0.1 to 0.3 eV. The shifts of metal–metal bonds in GaSe and InSe had the right sign and were 33% too small, but are too few for a test. No shift at a vacancy or a hydride was checked.", "series": "XPS shifts: single H atoms in oxygen vacancies in amorphous In–Zn oxide (In:Zn = 5:1)", "cell": {"name": "cell 2, site 136", "atoms_with_no_defect": "In60 Zn12 O102", "side_Å": 13.31, "film's_density_g/cm³": 6.63}, "charge": "+1", "hydrogen_is": "H on metal", "metals_about_the_vacant_site_in_the_perfect_film": "In4", "atoms_within_4_Å_of_the_defect_or_described_below,_by_their_numbers_in_this_cell,_xyz_in_Å": "the vacant site: 0.30 0.03 0.06; H 173: 0.00 0.00 0.00; In 49: -1.08 0.50 1.41; In 6: -0.67 0.04 -1.91; O 107: 3.02 -0.52 -0.12; In 59: 2.72 1.11 0.99; O 116: 1.34 -0.24 -2.61; O 172: -1.12 2.58 0.63; In 50: 2.09 -1.81 -1.40; O 138: -1.21 -1.56 2.23; O 128: -2.58 1.01 -1.40; O 101: -1.21 -2.04 -2.05; O 110: 2.09 2.48 -0.85; O 79: 1.52 -2.90 0.46; O 103: -0.34 2.21 -2.34; O 72: -3.17 0.20 1.15; O 167: 2.57 -0.32 2.64; O 165: -0.75 1.15 3.36; O 163: 1.89 2.70 1.96; In 18: 0.28 3.61 -0.64; Zn 68: 1.54 2.15 -2.87; Zn 60: -3.07 -1.70 1.60; In 35: 2.86 -2.26 1.91", "atoms": [{"line": "O 1s of atom 116", "is": "the most changed O within 4 Å", "neighbours_(and_how_many_O_each_metal_has)": "In at 2.10 Å (5 O), In at 2.13 Å (5 O), In at 2.14 Å (5 O), Zn at 2.41 Å (5 O)", "from_the_defect_Å": 2.88, "in_the_perfect_film": "In at 2.08 Å (5 O), Zn at 2.16 Å (5 O), In at 2.19 Å (6 O), In at 2.20 Å (6 O)", "moved_from_there_Å": 0.2, "initial-state_shift_in_r²SCAN_eV": 0.14, "of_which_the_change_from_the_perfect_film_eV": 0.27, "shift_with_the_hole_eV": {"r²SCAN": 0.13, "LAK": 0.14, "HSE06": 0.15}}, {"line": "In 3d of atom 49", "is": "the nearest metal to an H on metal", "neighbours": "O at 2.08, 2.13, 2.22 and 2.22 Å; H at 1.84 Å; nearest metal Zn at 2.97 Å", "from_the_defect_Å": 1.84, "in_the_perfect_film": "O at 2.07, 2.10, 2.12, 2.19 and 2.27 Å; nearest metal Zn at 2.94 Å", "moved_from_there_Å": 0.12, "initial-state_shift_in_r²SCAN_eV": 0.67, "of_which_the_change_from_the_perfect_film_eV": 0.31, "shift_with_the_hole_eV": {"r²SCAN": 0.44, "LAK": 0.43, "HSE06": 0.46}}], "other_atoms_within_4_Å": {"columns": "the atom (and its neighbours), its distance from the defect in Å, its initial-state shift in r²SCAN, and the change in that from the perfect film, in eV", "rows": ["In 6 (5 O and 1 H, was 6 O) 2.03 0.14 0.32", "O 107 (In3) 2.78 -0.21 0.24", "In 59 (5 O) 2.80 0.26 0.17", "O 172 (In4) 2.88 0.38 -0.01", "In 50 (5 O, was 6 O) 2.96 0.08 0.17", "O 138 (In2Zn2) 2.98 0.30 0.24", "O 128 (In4) 3.11 -0.23 -0.10", "O 101 (In3Zn, was In4) 3.13 -0.37 0.01", "O 110 (In3Zn) 3.17 0.18 0.00", "O 79 (In3Zn) 3.20 0.12 -0.05", "O 103 (In3Zn, was In4Zn) 3.24 -0.23 -0.06", "O 72 (In2Zn2) 3.37 0.39 0.01", "O 167 (In3) 3.45 -0.04 0.08", "O 165 (In3, was In3Zn) 3.63 0.35 -0.20", "O 163 (In3) 3.64 0.04 0.00", "In 18 (5 O) 3.65 0.30 -0.07", "Zn 68 (5 O) 3.82 0.44 0.29", "Zn 60 (4 O) 3.86 0.06 0.04", "In 35 (5 O, was 4 O) 3.90 -0.05 0.05"]}, "initial-state_shifts_in_r²SCAN_of_the_cell's_101_O": {"mean_change_from_the_perfect_film_of_the_13_within_4_Å_eV": 0.03, "greatest_eV": {"here": 0.65, "at_the_same_sites_in_the_perfect_film": 0.62}, "number_over_+0.8_eV": {"here": 0, "at_the_same_sites_in_the_perfect_film": 0}}, "rough_addition_to_the_shifts_beside_the_defect_if_it_were_alone,_with_no_background_or_free_carriers,_as_a_point_charge_in_the_film's_calculated_static_permittivity_eV": 0.16, "mean_seconds_for_one_hole_on_16_vCPUs,_with_the_last_two_starting_from_r²SCAN's_orbitals": {"the start in PBEsol": 269, "r²SCAN": 429, "LAK": 668, "HSE06": 2726}, "run_times": ["r²SCAN ground state, with core levels and field gradients, in VASP, 2 runs (174 atoms): 627 to 817 s each on 16 vCPUs (AMD EPYC).", "single points with a core hole in r²SCAN, then LAK, then HSE06, in VASP, 2 runs (174 atoms): 3,721 to 4,464 s each on 16 vCPUs (AMD EPYC, Intel Xeon).", "LAK ground state, with core levels and field gradients, in VASP (174 atoms): 817 s on 16 vCPUs (Intel Xeon).", "HSE06 ground state, with core levels and field gradients, in VASP (174 atoms): 2,971 s on 16 vCPUs (AMD EPYC)."]}